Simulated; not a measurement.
{"formula": "Cs2CeCu2Se4", "space_group": "C2/m", "property": "orbital make-up of the electronic states", "method": {"name": "r²SCAN+rVV10, with Löwdin's projections of the states", "program": "our DFT code", "known_error": "In our tests on 61 crystals, our DFT code and VASP agreed within 0.05 eV on a centre and 1 point on a share nine times in ten, but another choice of orbitals often changes a share by 10 to 60% of itself, and typically moves a centre by 0.1 eV, or by 0.3 for an early metal's d and 0.7 for a metal's p."}, "notes": ["Our DFT code projects the states on free atoms' orbitals, made orthogonal by Löwdin's method, and our own script averages over energy, so counts and shares are approximate.", "A shell's centre is the mean energy of the middle 80% of its filled states, over all its element's atoms, and its marks are the means around their 10% and 90% points. Its count includes its share of the bonds, so a formally empty shell has one too.", "Energies are from the valence-band top, and states are counted down to −12 eV, or −17 for Cs 5p, Ce 5d and Se 4p. A shell may have gaps between its marks, so its centre is a mean and needn't be a level. Weight in a distant band can pull a mark far out, and the centre too.", "The shares of the highest filled and the lowest empty state are means over any states that are degenerate with them. Those within 0.3 eV can differ, since a flatter band nearby can outweigh that state.", "The rest of the states lies in shells that aren't named, such as most elements' outer s, or in no orbital, as between the atoms. Most metals' empty p shells aren't projected on, so their neighbours' counts and shares take in part of that weight.", "The empty d shell of Cs isn't projected on, so the other atoms' shares take in part of that weight.", "The d shell of Ce is wide enough to take in part of the neighbours' states, so its weight in the filled states can be too high.", "These states are calculated without spin–orbit coupling, which would split Ce 4f, Cs 5p and Se 4p.", "The remaining notes are on the crystal's structure and ground state.", "r²SCAN leaves the 4f electron of trivalent Ce at the Fermi level, which can make an insulator a metal. A partly filled 4f shell has several states in r²SCAN, and a calculation can end in one that is up to 0.1 eV per atom above the lowest.", "r²SCAN+rVV10 puts Cu's and Ag's filled d levels too high, so such a compound's gap is typically 0.6 to 1.1 eV too narrow, and can close."], "caution": "The crystal's structure or ground state is in some doubt; see the notes after the results.", "values": {"filled_shells": {"Cs 5p": {"electrons_per_atom": 6.0, "centre_eV": -9.12, "lower_mark_eV": -9.5, "upper_mark_eV": -8.8}, "Ce 5d": {"electrons_per_atom": 2.2, "centre_eV": null, "lower_mark_eV": null, "upper_mark_eV": -1.2}, "Ce 4f": {"electrons_per_atom": 1.1, "centre_eV": -1.1, "lower_mark_eV": -2.7, "upper_mark_eV": -0.3}, "Cu 3d": {"electrons_per_atom": 9.7, "centre_eV": -1.97, "lower_mark_eV": -3.4, "upper_mark_eV": -0.7}, "Se 4p": {"electrons_per_atom": 4.8, "centre_eV": -2.77, "lower_mark_eV": -4.4, "upper_mark_eV": -0.8}}, "shares_within_0.3_eV_of_the_valence_band_top_percent": {"Se 4p": 43, "Cu 3d": 41, "Ce 4f": 10, "Ce 5d": 3, "the rest": 4}, "shares_within_0.3_eV_of_the_conduction_band_bottom_percent": {"Ce 4f": 96, "Se 4p": 2, "Ce 5d": 1, "Cu 3d": 1, "the rest": 1}, "shares_of_the_highest_filled_state_percent": {"Se 4p": 40, "Cu 3d": 36, "Ce 4f": 22, "the rest": 1}, "shares_of_the_lowest_empty_state_percent": {"Ce 4f": 99, "the rest": 1}}, "structure": {"cell": {"a": 15.109, "b": 4.163, "c": 8.326, "beta": 108.1}, "sites": [["Cs", "4i", 0.1402, 0, 0.5603], ["Ce", "2a", 0, 0, 0], ["Cu", "4i", 0.324, 0, 0.018], ["Se", "4i", 0.1969, 0, 0.1527], ["Se", "4i", 0.4784, 0, 0.2251]], "relaxed_in": "r²SCAN+rVV10", "starting_structure": "a calculated one from the Alexandria database"}, "ground_state": {"method": "r²SCAN+rVV10", "program": "our DFT code", "energy_above_hull_meV_per_atom": 0, "magnetic_order": "none"}, "notes_on_the_results": {"notes": ["Part of Ce 5d lies far down, among the s bands, which pull its lower mark down to −11.9 eV, and can pull its centre too, which comes out at −3.80 eV, so neither is given as a value.", "The highest energy at which Cs 5p holds most of the states is −8.70 eV, and the next band begins 3.55 eV above that.", "The remaining notes are on the crystal's structure and ground state.", "Its Ce comes out tetravalent, with no moment, which is doubtful in a compound without N, O, F or Cl: in our tests Ce was trivalent in all 30 such compounds that had a gap and a measured structure, though most of their formulas ask for that. So the real crystal, if it exists, may have moments on Ce, and then a narrower gap or none, whatever the method's usual error."]}, "run_times": {"this_property": ["Our DFT code, r²SCAN+rVV10 single point with density of states (9 atoms, 256 k-points, 1,372-point k-mesh for the density of states): 1.8 min on 16 vCPUs (Intel Xeon)."]}}